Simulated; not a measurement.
{"property": "hyperfine couplings of a paramagnetic defect, as ESR and ENDOR would see them", "host": "wurtzite GaN", "formula": "GaN", "defect": "Fe on a site of Ga", "symbol": "Fe_Ga", "charge": -1, "spin_S": "2", "method": "Every coupling is calculated by DFT, and not measured, in the plane-wave PAW program VASP 6.6.1 (a patched build), with the tensors as in Szász, Hornos, Marsman and Gali (Phys. Rev. B 88, 075202). Each is under its method's name: the screened hybrid HSE06; DD-PBE0, an unscreened hybrid with a share of 1/ε∞ = 0.184 of exact exchange (with ε∞ from r²SCAN in our DFT code); the meta-GGA r²SCAN; or the GGA PBEsol. With less exact exchange a trapped carrier tends to spread further. The cell has 156 sites, on r²SCAN's lattice from our DFT code, with one mean-value k-point, a cutoff of 405 eV and the PAW files Fe_pv, Ga_d_GW and N. The starting structure and the spin came from an earlier search over sites, shapes and spins, in r²SCAN and HSE06 in our DFT code. HSE06 relaxed it at that spin, aiming at forces under 0.05 eV/Å. Each method was then made self-consistent at that one structure and spin, from HSE06's orbitals. To show the one k-point's error, which is probably smaller in the hybrids, PBEsol was also run on a 2×2×2 Monkhorst–Pack mesh. The contact term includes VASP's perturbative term for the core's polarisation at Fe and N, which VASP finds with a GGA's potential in every method. It leaves out the frozen core's polarisation at Ga. No zero-field splitting is given, since this method can't give one for spins on heavier atoms or on separate anions. The calculation is scalar-relativistic, with no spin–orbit coupling, and so has no g shift and no orbital term. It has no vibrations either. Nuclear spins, moments and abundances are from EasySpin's table, after Stone (IAEA INDC(NDS)-0658 and 0650).", "lab_check": "For transition-metal guests' own nuclei, the method missed its check against 28 measured couplings: HSE06's median error in a coupling's size was 39%, with 8 within 30%. DD-PBE0's was 39%, r²SCAN's 51% and PBEsol's 48%. Even the 16 d³ and d⁵ ions of V to Fe, which have little orbital moment, were all too small in size in HSE06, by 30 to 57%. The 5 d⁷ and d⁸ ions of Co, Ni and Cu, whose orbital term is left out, were all too large, by 15 to 216%. For nuclei other than transition-metal guests' own, the method passed its check against 73 measured couplings of 45 centres: HSE06's median error in a coupling's size was 7%, with 65 within 30%. DD-PBE0's was 7%, r²SCAN's 10% and PBEsol's 19%. HSE06's median error in 16 measured quadrupole couplings' sizes was 8%, and 58 of 71 centres had the point group of their source's model. Signs weren't checked, and many of the measured values were read from abstracts or from others' tables. Another 8 measured centres have no finished calculation.", "known_error": "In tests in HSE06 on a few centres, the largest coupling of the atom with the most spin changed by up to 7% in a cell twice as large (5 centres, in SiC, AlN, Si₃N₄ and HfO₂), by up to 3% with a higher cutoff and finer grids (9 centres), and by under 1% when relaxed further (10). In the first two of those tests, weaker couplings changed by up to 11% and 6%. All of those were at the Γ point. For five more centres in smaller cells of InGaZnO₄, In₂O₃ and ZnO, three of them at a mean-value point, the higher cutoff and finer grids changed none by over 4%. In narrower gaps the spin reaches further, and the errors are larger: for Se⁺ in Si, in PBEsol, 512 sites on a mesh changed the nearest Si's coupling by about 20%, and a weaker one by over a factor of two. Each PAW file was tested on a few small radicals or free ions, against all-electron X2C in PySCF in the same functional, with the coupling's operator by our own code. Each isotope below has VASP's error in a for the worst test with s-like spin, and for the worst with pure p or d spin, whose a comes from polarisation alone, where there was such a test. Those errors are percentages of the all-electron HSE06 value, and a positive one lies on the side away from zero. With p or d spin, much of r²SCAN's and PBEsol's difference from HSE06 in a is this error in the core's treatment, so b and the atoms' spins compare the functionals more fairly. The field gradients weren't tested in that way. Quadrupole couplings of B, Zn, Ga, Ge and In may be somewhat off. Searching 61 defects again, with three times the random moves, found a lower state at 7 of their 183 stable charges (4%).", "definitions": "Couplings are for H = S·A·I, with the state's whole spin S, and include the sign of the isotope's magnetic moment. The isotropic part a is the contact term. The axial part b is half of the dipolar principal value of largest size, so an axial tensor has a + 2b along its axis and a − b across it. At g = 2, 28.0 MHz splits a line by 1 mT. Vzz is the electric field gradient's principal value of largest size, and η is |Vxx − Vyy|/|Vzz|. In the methods other than HSE06, b and Vzz are from the principal values whose axes lie nearest to HSE06's. An atom's spin is the net spin, in electrons, of all the space that is nearer to it than to any other atom, so a vacancy's is shared among its neighbours. The parts by angular momentum are those within its PAW sphere, which misses much of a diffuse orbital and can take in some of a neighbour's. Places are in Å from the defect's middle. They and the axes are in the Cartesian frame of the primitive cell below. A small v is a vacancy.", "notes": ["In PBEsol and PBEsol on the mesh a level is partly filled, or a filled one lies above an empty one, so there the state isn't a gapped ground state at this spin.", "Spin lies in the d shell of Fe. Except in high-spin d⁵ and octahedral d³, the missing orbital term can change its couplings by up to a factor of three, or even their sign."], "structure_in_HSE06": {"atoms_as_element_x_y_z_spin": ["Fe 0.00 0.00 0.00 3.64", "N 1.67 -0.96 -0.64 0.06", "N -1.68 -0.95 -0.66 0.06", "N -0.02 1.93 -0.66 0.06", "N 0.00 0.00 2.06 0.05"]}, "spin_on_all_atoms_by_element": {"HSE06": {"Fe": 3.64, "Ga": 0.07, "N": 0.28}, "DD-PBE0": {"Fe": 3.6, "Ga": 0.08, "N": 0.32}, "r²SCAN": {"Fe": 3.54, "Ga": 0.09, "N": 0.37}, "PBEsol": {"Fe": 3.42, "Ga": 0.12, "N": 0.46}, "PBEsol on the mesh": {"Fe": 3.42, "Ga": 0.1, "N": 0.48}}, "isotopes": {"⁵⁷Fe": {"I": "1/2", "γ/2π_MHz/T": 1.379, "natural_abundance_percent": 2.119, "tests_on_radicals": {"with pure d spin": {"all_electron_a_in_HSE06_MHz": -40.0, "VASP's_error_percent": {"HSE06": -3, "r²SCAN": 23, "PBEsol": 2}}}}, "⁶⁹Ga": {"I": "3/2", "γ/2π_MHz/T": 10.248, "Q_barn": 0.171, "natural_abundance_percent": 60.108, "tests_on_radicals": {"with s-like spin": {"all_electron_a_in_HSE06_MHz": 1783, "VASP's_error_percent": {"HSE06": -1, "r²SCAN": -3, "PBEsol": 0}}, "with pure p spin": {"all_electron_a_in_HSE06_MHz": -310, "VASP's_error_percent": {"HSE06": 22, "r²SCAN": 31, "PBEsol": 5}}, "VASP's_error_in_b_in_HSE06_percent": -2}}, "¹⁴N": {"I": "1", "γ/2π_MHz/T": 3.078, "Q_barn": 0.02044, "natural_abundance_percent": 99.632, "tests_on_radicals": {"with s-like spin": {"all_electron_a_in_HSE06_MHz": 127, "VASP's_error_percent": {"HSE06": 2, "r²SCAN": 13, "PBEsol": 5}}, "with pure p spin": {"all_electron_a_in_HSE06_MHz": 26.2, "VASP's_error_percent": {"HSE06": 6, "r²SCAN": 67, "PBEsol": 22}}, "VASP's_error_in_b_in_HSE06_percent": 3}}}, "about_the_shells": "No symmetry was imposed on the runs. The approximate point group has those of the crystal's operations that keep the nearby atoms within 0.07 Å (0.2 Å in a flexible network, if its bonds match), and the main spins and their couplings within 15%, in HSE06 or on a mesh if one was run. Spins and tensors are averaged over it, since the supercell and its k-point often have less symmetry than the defect. Where they split like nuclei by more than that, the group found is too low. A shell is the nuclei of one element that lie about as far from the defect's middle and whose principal values match within about 5% of the largest, by symmetry or by chance. Its values are their mean, and its place, neighbours and axis are those of one of them. Only the defect's own atoms, those with the most spin and the most strongly coupled are given, and none that lies nearly as close to the defect's image in the next cell. The values are for one frozen structure, whose spin can be gathered on fewer atoms than ESR finds. A real centre that hops or tunnels between like distortions shows their average, and one on another of the host's sites may differ.", "approximate_point_group": "Cs", "shells": [{"nucleus": "⁵⁷Fe", "count": 1, "role": "the defect's own and the one with the most spin in HSE06", "place_Å": "0.00 0.00 0.00", "neighbours": "4 N at 2.03 to 2.06 Å", "spin_on_each_atom": {"HSE06": 3.642, "DD-PBE0": 3.599, "r²SCAN": 3.544, "PBEsol": 3.42, "PBEsol on the mesh": 3.424}, "spin_in_its_sphere_in_HSE06": {"s": 0.022, "p": 0.065, "d": 3.444}, "isotropic_a_MHz": {"HSE06": -14.4, "DD-PBE0": -13.8, "r²SCAN": -10.4, "PBEsol": -11.7, "PBEsol on the mesh": -11.5}, "core's_part_of_a_in_HSE06_MHz": -29.5, "axial_b_MHz": {"HSE06": 5.76, "DD-PBE0": 5.69, "r²SCAN": 5.28, "PBEsol on the mesh": 2.89}, "principal_values_in_HSE06_MHz": [-20.1, -20.1, -2.84], "axis_of_b_in_HSE06": "0.74 -0.43 0.52"}, {"nucleus": "⁶⁹Ga", "count": 2, "place_Å": "1.57 2.76 0.00", "from_the_nearest_atom_with_the_most_spin_Å": 3.17, "neighbours": "4 N at 1.91 to 1.96 Å", "spin_on_each_atom": {"HSE06": 0.008, "DD-PBE0": 0.009, "r²SCAN": 0.009, "PBEsol": 0.011, "PBEsol on the mesh": 0.011}, "spin_in_its_sphere_in_HSE06": {"s": 0.002, "p": 0.003, "d": 0.003}, "isotropic_a_MHz": {"HSE06": 10.5, "DD-PBE0": 11.5, "r²SCAN": 12.7, "PBEsol": 10.5, "PBEsol on the mesh": 10.1}, "axial_b_MHz": {"HSE06": 0.67, "DD-PBE0": 0.69, "r²SCAN": 0.71, "PBEsol": 0.67, "PBEsol on the mesh": 0.7}, "principal_values_in_HSE06_MHz": [11.8, 10.3, 9.3], "axis_of_b_in_HSE06": "0.74 0.62 0.25", "quadrupole_coupling_eQVzz/h_MHz": {"HSE06": -12.5, "DD-PBE0": -12.3, "r²SCAN": -11.7, "PBEsol": -11.5, "PBEsol on the mesh": -11.3}, "η_in_HSE06": 0.19}, {"nucleus": "⁶⁹Ga", "count": 1, "place_Å": "1.59 -0.92 -2.56", "from_the_nearest_atom_with_the_most_spin_Å": 3.15, "neighbours": "4 N at 1.92 to 1.96 Å", "spin_on_each_atom": {"HSE06": 0.006, "DD-PBE0": 0.007, "r²SCAN": 0.008, "PBEsol": 0.009, "PBEsol on the mesh": 0.008}, "spin_in_its_sphere_in_HSE06": {"s": 0.002, "p": 0.003, "d": 0.002}, "isotropic_a_MHz": {"HSE06": 9.76, "DD-PBE0": 10.6, "r²SCAN": 11.6, "PBEsol": 8.83, "PBEsol on the mesh": 9.42}, "axial_b_MHz": {"HSE06": 0.73, "DD-PBE0": 0.76, "r²SCAN": 0.77, "PBEsol": 0.76, "PBEsol on the mesh": 0.76}, "principal_values_in_HSE06_MHz": [11.2, 9.46, 8.59], "axis_of_b_in_HSE06": "-0.15 0.09 0.98", "quadrupole_coupling_eQVzz/h_MHz": {"HSE06": -10.1, "DD-PBE0": -9.97, "r²SCAN": -9.43, "PBEsol": -9.58, "PBEsol on the mesh": -9.36}, "η_in_HSE06": 0.07}, {"nucleus": "⁶⁹Ga", "count": 1, "place_Å": "1.58 -0.91 2.61", "from_the_nearest_atom_with_the_most_spin_Å": 3.18, "neighbours": "4 N at 1.90 to 1.97 Å", "spin_on_each_atom": {"HSE06": 0.006, "DD-PBE0": 0.006, "r²SCAN": 0.006, "PBEsol": 0.008, "PBEsol on the mesh": 0.007}, "spin_in_its_sphere_in_HSE06": {"s": 0.002, "p": 0.003, "d": 0.002}, "isotropic_a_MHz": {"HSE06": 8.37, "DD-PBE0": 9.08, "r²SCAN": 10.2, "PBEsol": 9.44, "PBEsol on the mesh": 9.26}, "axial_b_MHz": {"HSE06": 0.71, "DD-PBE0": 0.73, "r²SCAN": 0.75, "PBEsol": 0.8, "PBEsol on the mesh": 0.83}, "principal_values_in_HSE06_MHz": [9.79, 8.18, 7.14], "axis_of_b_in_HSE06": "0.77 -0.44 0.47", "quadrupole_coupling_eQVzz/h_MHz": {"HSE06": -12.8, "DD-PBE0": -12.6, "r²SCAN": -12.1, "PBEsol": -11.6, "PBEsol on the mesh": -11.6}, "η_in_HSE06": 0.25}, {"nucleus": "⁶⁹Ga", "count": 2, "place_Å": "0.00 1.83 2.60", "from_the_nearest_atom_with_the_most_spin_Å": 3.18, "neighbours": "4 N at 1.91 to 1.97 Å", "spin_on_each_atom": {"HSE06": 0.004, "DD-PBE0": 0.004, "r²SCAN": 0.004, "PBEsol": 0.007, "PBEsol on the mesh": 0.006}, "spin_in_its_sphere_in_HSE06": {"s": 0.001, "p": 0.002, "d": 0.001}, "isotropic_a_MHz": {"HSE06": 3.72, "DD-PBE0": 4.18, "r²SCAN": 4.05, "PBEsol": 6.86, "PBEsol on the mesh": 5.28}, "axial_b_MHz": {"HSE06": 0.62, "DD-PBE0": 0.63, "r²SCAN": 0.65, "PBEsol": 0.73, "PBEsol on the mesh": 0.72}, "principal_values_in_HSE06_MHz": [4.96, 3.42, 2.78], "axis_of_b_in_HSE06": "0.07 0.75 0.65", "quadrupole_coupling_eQVzz/h_MHz": {"HSE06": -13.7, "DD-PBE0": -13.5, "r²SCAN": -13.0, "PBEsol": -12.2, "PBEsol on the mesh": -12.2}, "η_in_HSE06": 0.31}, {"nucleus": "⁶⁹Ga", "count": 2, "place_Å": "3.18 0.00 0.01", "from_the_nearest_atom_with_the_most_spin_Å": 3.18, "neighbours": "4 N at 1.90 to 1.96 Å", "spin_on_each_atom": {"HSE06": 0.006, "DD-PBE0": 0.007, "r²SCAN": 0.007, "PBEsol": 0.01, "PBEsol on the mesh": 0.01}, "spin_in_its_sphere_in_HSE06": {"s": 0.001, "p": 0.001, "d": 0.002}, "isotropic_a_MHz": {"HSE06": 3.89, "DD-PBE0": 4.31, "r²SCAN": 3.56, "PBEsol": 6.58, "PBEsol on the mesh": 5.32}, "axial_b_MHz": {"HSE06": 0.49, "DD-PBE0": 0.49, "r²SCAN": 0.46, "PBEsol": 0.56, "PBEsol on the mesh": 0.55}, "principal_values_in_HSE06_MHz": [4.86, 3.79, 3.0], "quadrupole_coupling_eQVzz/h_MHz": {"HSE06": -13.0, "DD-PBE0": -12.8, "r²SCAN": -12.3, "PBEsol": -11.6, "PBEsol on the mesh": -11.6}, "η_in_HSE06": 0.22}, {"nucleus": "⁶⁹Ga", "count": 2, "place_Å": "-1.59 2.77 0.01", "from_the_nearest_atom_with_the_most_spin_Å": 3.19, "neighbours": "4 N at 1.90 to 1.96 Å", "spin_on_each_atom": {"HSE06": 0.005, "DD-PBE0": 0.006, "r²SCAN": 0.006, "PBEsol": 0.009, "PBEsol on the mesh": 0.009}, "spin_in_its_sphere_in_HSE06": {"s": 0.001, "p": 0.001, "d": 0.002}, "isotropic_a_MHz": {"HSE06": 3.1, "DD-PBE0": 3.4, "r²SCAN": 2.07, "PBEsol": 5.88, "PBEsol on the mesh": 4.39}, "axial_b_MHz": {"HSE06": 0.49, "DD-PBE0": 0.49, "r²SCAN": 0.47, "PBEsol": 0.56, "PBEsol on the mesh": 0.54}, "principal_values_in_HSE06_MHz": [4.07, 2.97, 2.25], "axis_of_b_in_HSE06": "-0.54 0.83 0.13", "quadrupole_coupling_eQVzz/h_MHz": {"HSE06": -13.5, "DD-PBE0": -13.4, "r²SCAN": -12.9, "PBEsol": -12.1, "PBEsol on the mesh": -12.1}, "η_in_HSE06": 0.19}, {"nucleus": "¹⁴N", "count": 1, "place_Å": "0.00 0.00 2.06", "spin_on_each_atom": {"HSE06": 0.054, "DD-PBE0": 0.061, "r²SCAN": 0.07, "PBEsol": 0.09, "PBEsol on the mesh": 0.092}, "spin_in_its_sphere_in_HSE06": {"s": 0.004, "p": 0.021}, "isotropic_a_MHz": {"HSE06": 2.85, "DD-PBE0": 2.98, "r²SCAN": 4.09, "PBEsol": 3.19, "PBEsol on the mesh": 3.35}, "core's_part_of_a_in_HSE06_MHz": -0.41, "axial_b_MHz": {"HSE06": 0.54, "DD-PBE0": 0.57, "r²SCAN": 0.64, "PBEsol": 0.69, "PBEsol on the mesh": 0.7}, "principal_values_in_HSE06_MHz": [3.93, 2.53, 2.1], "axis_of_b_in_HSE06": "-0.03 0.02 1.00", "quadrupole_coupling_eQVzz/h_MHz": {"HSE06": -1.32, "DD-PBE0": -1.29, "r²SCAN": -1.25, "PBEsol": -1.11, "PBEsol on the mesh": -1.09}, "η_in_HSE06": 0.14}], "agreement_between_methods": {"about": "Each is against HSE06. The overlap is 1 − Σ|s − s′|/Σ(|s| + |s′|) over all atoms, and is 1 where their spins are the same. The counts and the mean are over the shells above that have a principal value of 5 MHz or more in HSE06, and the mean is of the changes' sizes, in the principal value whose axis lies nearest to that of HSE06's largest.", "DD-PBE0": {"overlap_of_the_atoms'_spins": 0.99, "shells_with_the_same_sign_of_a": "4 of 4", "same_strongest_shell": true, "mean_change_in_the_largest_principal_value_percent": 7}, "r²SCAN": {"overlap_of_the_atoms'_spins": 0.98, "shells_with_the_same_sign_of_a": "4 of 4", "same_strongest_shell": true, "mean_change_in_the_largest_principal_value_percent": 20}, "PBEsol": {"overlap_of_the_atoms'_spins": 0.94, "shells_with_the_same_sign_of_a": "4 of 4", "same_strongest_shell": true, "mean_change_in_the_largest_principal_value_percent": 13}}, "host_crystal": {"space_group": "P6_3mc", "primitive_cell_Å": ["3.1839 0.0000 0.0000", "-1.5920 2.7574 0.0000", "0.0000 0.0000 5.1846"], "supercell_matrix": [[3, -1, 1], [-2, -3, 2], [1, -2, -2]], "nearest_image_Å": 12.6}, "run_times": ["a rough start in PBEsol or PBEsol+U, an HSE06 relaxation, and the couplings in HSE06 and then in the three other methods, and in PBEsol on a mesh, in VASP (156 atoms): 16,425 s on 32 vCPUs (AMD EPYC)."]}